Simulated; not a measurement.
{"formula": "CaRhGeSi2", "space_group": "I4mm", "property": "orbital make-up of the electronic states", "method": {"name": "r²SCAN, with Löwdin's projections of the states", "program": "our DFT code", "known_error": "In our tests on 61 crystals, our DFT code and VASP agreed within 0.05 eV on a centre and 1 point on a share nine times in ten, but another choice of orbitals often changes a share by 10 to 60% of itself, and typically moves a centre by 0.1 eV, or by 0.3 for an early metal's d and 0.7 for a metal's p."}, "notes": ["Our DFT code projects the states on free atoms' orbitals, made orthogonal by Löwdin's method, and our own script averages over energy, so counts and shares are approximate.", "A shell's centre is the mean energy of the middle 80% of its filled states, over all its element's atoms, and its marks are the means around their 10% and 90% points. Its count includes its share of the bonds, so a formally empty shell has one too.", "Energies are from the Fermi level, and states are counted down to −12 eV, or −17 for Ge 4s, Ge 4p and Si 3p. A shell may have gaps between its marks, so its centre is a mean and needn't be a level. Weight in a distant band can pull a mark far out, and the centre too.", "Densities of states are of both spins, and are converged to about 5%, except beside narrow peaks and in dips. Those at the Fermi level are averaged over about 0.1 eV, so beside a steep edge they take in its tail.", "The rest of the states lies in shells that aren't named, such as most elements' outer s, or in no orbital, as between the atoms. Most metals' empty p shells aren't projected on, so their neighbours' counts and shares take in part of that weight.", "The empty d shell of Ca is projected on for the shares, and not for the counts.", "The d shell of Ca is wide enough to take in part of the neighbours' states, so its weight at the Fermi level can be too high."], "values": {"filled_shells": {"Rh 4d": {"electrons_per_atom": 8.5, "centre_eV": -3.38, "lower_mark_eV": -5.5, "upper_mark_eV": -1.4}, "Ge 4s": {"electrons_per_atom": 1.5, "centre_eV": -8.7, "lower_mark_eV": -11.6, "upper_mark_eV": -3.7}, "Ge 4p": {"electrons_per_atom": 3.1, "centre_eV": -3.45, "lower_mark_eV": -8.1, "upper_mark_eV": -0.8}, "Si 3p": {"electrons_per_atom": 2.8, "centre_eV": -3.84, "lower_mark_eV": -8.6, "upper_mark_eV": -0.7}}, "states_at_the_fermi_level_per_eV_per_atom": 0.37, "mean_states_per_eV_per_atom_in_ranges_from_the_fermi_level": {"−1.5 to 0 eV": 0.45, "−0.3 to 0 eV": 0.44, "0 to 0.3 eV": 0.29, "0 to 1.5 eV": 0.26}, "shares_at_the_fermi_level_percent": {"Si 3p": 29, "Rh 4d": 20, "Ge 4p": 17, "Ca 3d": 13, "Ge 4s": 2, "the rest": 20}, "states_at_the_fermi_level_per_eV_per_atom_of_its_element": {"Ca 3d": 0.24, "Rh 4d": 0.37, "Ge 4s": 0.033, "Ge 4p": 0.31, "Si 3p": 0.27}}, "structure": {"cell": {"a": 4.183, "c": 10.165}, "sites": [["Ca", "2a", 0, 0, 0], ["Rh", "2a", 0, 0, 0.346], ["Ge", "2a", 0, 0, 0.587], ["Si", "4b", 0, 0.5, 0.2416]], "relaxed_in": "r²SCAN", "starting_structure": "a calculated one from the Open Quantum Materials Database"}, "ground_state": {"method": "r²SCAN", "program": "our DFT code", "energy_above_hull_meV_per_atom": 73, "magnetic_order": "none"}, "notes_on_the_results": {"notes": ["Within 1.5 eV of the Fermi level the density of states, per eV and atom and averaged over about 0.1 eV, is highest (0.50) at −1.20 eV. Within 1.5 eV of the Fermi level it is lowest (0.24) at +0.75 eV."]}, "run_times": {"this_property": ["Our DFT code, r²SCAN single point with density of states, 2 runs (5 atoms, 9×9×9 k-mesh, 17×17×17 k-mesh for the density of states): 39 to 45 s each on 4 vCPUs (AMD EPYC).", "Of these, the runs added for the analysis of the shells (methods run: r²SCAN) used 3.0 vCPU-minutes.", "Of these, the runs added for the analysis of the Fermi level (methods run: r²SCAN) used 2.6 vCPU-minutes.", "A calculation may also rest on runs that weren't added for it."]}}